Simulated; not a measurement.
{"formula": "La2MgNiO6", "space_group": "R-3", "property": "point defect", "of": {"defect": "Zr on La's site"}, "method": {"name": "HSE06 supercell at one k-point, with the atoms held where r²SCAN left them after a search in PBEsol, and corrected for its size", "program": "VASP 6.6.1, with our DFT code for the band gap and the permittivities, and pydefect 0.10.1 for the correction"}, "notes": ["Charges from +1 to −1 were calculated, in a supercell of 80 atoms whose images lie 10.8 Å apart. There, at one mean-value k-point, away from Γ, VASP relaxed eleven defect structures with PBEsol, and then, with r²SCAN, the best at each charge that the defect held. A relaxation stops, often at its first step in the second functional, once it is predicted to gain under 4 meV more in the first or 8 meV in the second, and that gain is counted. One that runs out of steps may have up to 50 meV left. The size correction (after Kumagai and Oba) uses a static permittivity of 22 to 27 by axis.", "Only the nearest neighbours are listed, so longer bonds may be left out. The host's Ni may turn high-spin beside a defect, which wasn't sought, so lower states may have been missed.", "In such a compound of Ni, HSE06's gap may be too wide as well as too narrow, and the levels' depths err with it.", "The remaining notes are on the crystal's structure and ground state.", "The gap in r²SCAN is typically 20 to 30% too narrow, by our tests."], "caution": "Some of these results are doubtful; see the notes after them.", "values": {"host_band_gap_eV": 2.67, "stable_charges": [1, 0], "further_charges_may_be_stable": true, "transition_levels": [{"charges": "+1/0", "above_valence_band_eV": 1.37, "below_conduction_band_eV": 1.3}]}, "structure": {"cell": {"a": 5.474, "c": 13.174}, "sites": [["La", "6c", 0, 0, 0.2508], ["Mg", "3a", 0, 0, 0], ["Ni", "3b", 0, 0, 0.5], ["O", "18f", 0.0152, 0.4572, 0.2475]], "relaxed_in": "r²SCAN", "starting_structure": "a calculated one from the Materials Project"}, "ground_state": {"method": "r²SCAN", "program": "our DFT code", "energy_above_hull_meV_per_atom": 0, "magnetic_order": "none"}, "notes_on_the_results": {"notes": ["VASP then ran HSE06 on three of the defect's structures and on the perfect cell, with the atoms held. Those are the states that were stable in r²SCAN or might become so, with any other spin that lay lowest in PBEsol but that neither of the two could hold, and the hybrid hasn't tested any other charge. The valence-band top is the perfect cell's highest level, moved by r²SCAN's step from its k-point to the true top, and the gap of 2.7 eV is HSE06's by our DFT code.", "As the Fermi level rises through the gap, the defect's charge goes from +1 to 0. (+1/0) lies 1.37 eV above the valence-band top and 1.30 eV below the conduction-band bottom. No negative state was found to be stable in the gap (but no starting structure put a second electron into the first one's distortion).", "Counting from the valence-band top, the study from r²SCAN's energies, in the same gap, has (+1/0) at 2.03 eV. That study's energy at a charge of 0 isn't plain r²SCAN's, whose self-interaction tends to spread a carrier. The trapped electron's energy is taken from its orbital, as calculated in the same structure without that carrier.", "At a charge of +1, it has 7 O at 2.18 to 2.67 Å, where La had 9 O at 2.46 to 2.74 Å (of which 2 O are now 3.22 to 3.33 Å away), and lies 0.3 Å off the site. At a charge of 0, with one unpaired electron and 75% of the atoms' spin on one Ni, it has 7 O at 2.10 to 2.59 Å, where La had 9 O at 2.46 to 2.74 Å (of which 2 O are now 3.29 to 3.38 Å away), and lies 0.3 Å off the site.", "With self-interaction taken out, the study in r²SCAN traps an electron 0.64 eV from the conduction-band bottom, at a charge of 0. Methods can differ by half an eV or more on such a carrier, even on one structure.", "Where Zr has a partly filled d or f shell, its levels are less sure, since its structures and spins come from semilocal functionals, and a hybrid too can misplace such a shell. At a charge of −1 the extra electrons spread widely from each of the search's usual starting structures that settled in PBEsol, whose conduction band lies too low. So four distorted starting structures were relaxed again at a k-point where that band lies 0.14 eV higher. None gave a settled structure with those electrons localised in the gap. A DX centre isn't ruled out."], "on_the_method": {"known_error": "Twenty donors' levels were 0.13 eV from measured ones on average, but the eight deeper than 0.1 eV were 0.3 off and the worst 1.2."}}, "run_times": {"this_property": ["Our DFT code, r²SCAN single point (10 atoms, 98 k-points): 15 s on 4 vCPUs (Intel Xeon).", "Our DFT code, HSE06 single point with band energies (10 atoms, 98 k-points, bands at 1 k-point): 42 s on 16 vCPUs (Intel Xeon).", "Our DFT code, r²SCAN single point with band energies (10 atoms, 162 k-points, bands at 4 k-points): 8 s on 4 vCPUs (Intel Xeon).", "Our DFT code, r²SCAN DFPT Γ-point phonons, permittivity and Born charges with their ground state (10 atoms, 5×5×5 k-mesh, further k-points of its own for the field's response): 14 s on 16 vCPUs (AMD EPYC).", "pydefect, finite-size charge corrections, 19 runs: 2 to 4 s each on 4 vCPUs (AMD EPYC), summing to 51 s.", "Its runs, timed or not, include those on the perfect crystal, and the semilocal search for the defect's structures."]}}